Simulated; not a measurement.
{"formula": "SrMg3TiN4", "space_group": "Cm", "property": "phonon spectrum", "method": {"name": "harmonic phonons by finite displacements in r²SCAN", "program": "The DFT code for the forces and phonopy 4.13 for the interpolation, with our own scripts for the force constants and sums", "known_error": "In our tests of r²SCAN on insulators without moments, the highest optical frequency at Γ, without any longitudinal shift, was typically 1.3% from the measured one (91 crystals) and the entropy at 298 K 1.2% (62), with nine in ten within about 6 and 4%, but one soft polar mode was 30% too low."}, "notes": ["The force constants are from frozen waves at 6 distinct wavevectors, on a superlattice that is at least 6 Å across.", "The LO–TO splitting is from Born charges and ε∞ found by perturbation theory with r²SCAN.", "The optical frequencies at Γ are without the shift of the longitudinal modes.", "On a superlattice under 10 Å across the displacements may be off by 5% or more, since it has few of the long waves on which they rest.", "The sums over the modes are given whether or not the crystal survives to each temperature, and leave out anharmonicity and thermal expansion.", "An instability between the calculated wavevectors could be missed, as could a weak one to a uniform strain.", "The Debye temperature is that of a Debye spectrum with the same mean frequency, and can lie far from the usual one, which rests on the sound waves.", "The dispersion's lines are in the reciprocal axes of the conventional cell, and run from Γ up to the wave that doubles the primitive cell. A point with * is interpolated, which is least sure for the lowest branches, and can make a real mode imaginary. At ζ = 0 the longitudinal modes have their shift for that direction. On a superlattice under 10 Å across, a low mode with * can be off by half or more, as one was in our test of HfVGe.", "Wavevectors q are in the reciprocal axes of the conventional cell.", "The remaining notes are on the crystal's structure and ground state.", "The gap in r²SCAN is typically 20 to 30% too narrow, by our tests."], "structure": {"cell": {"a": 11.71, "b": 3.438, "c": 8.337, "beta": 134.07}, "sites": [["Sr", "2a", 0, 0, 0], ["Mg", "2a", 0.1741, 0, 0.8271], ["Mg", "2a", 0.366, 0, 0.5538], ["Mg", "2a", 0.8147, 0, 0.1869], ["Ti", "2a", 0.6309, 0, 0.4469], ["N", "2a", 0.2095, 0, 0.6151], ["N", "2a", 0.4136, 0, 0.1782], ["N", "2a", 0.5907, 0, 0.8559], ["N", "2a", 0.7439, 0, 0.3594]], "relaxed_in": "r²SCAN", "starting_structure": "a calculated one, made by putting other elements into a structure from the Materials Project or the Crystallography Open Database and relaxing it with the learned potential PET-OMat"}, "values": {"has_imaginary_modes": false, "highest_frequency_cm-1": 800, "optical_frequencies_at_gamma_cm-1": [89, 121, 151, 174, 217, 268, 277, 291, 305, 337, 342, 368, 430, 456, 470, 473, 496, 505, 515, 536, 596, 604, 674, 771], "highest_longitudinal_frequency_at_gamma_cm-1": 800, "frequencies_at_zone_boundary_cm-1": {"q = (0, 0, 1/2)": [65, 96, 117, 122, 141, 163, 201, 226, 232, 265, 302, 309, 314, 324, 368, 417, 472, 476, 483, 496, 514, 519, 535, 605, 671, 686, 800], "q = (1, 0, 0)": [69, 110, 123, 133, 138, 172, 182, 238, 260, 263, 277, 301, 333, 349, 357, 404, 416, 459, 477, 495, 514, 535, 567, 587, 634, 751, 783], "q = (1, 0, 1/2)": [69, 86, 134, 137, 151, 164, 180, 196, 244, 268, 288, 307, 317, 327, 369, 422, 442, 474, 496, 507, 514, 526, 536, 593, 653, 758, 777], "q = (1/2, 1/2, 1/2)": [96, 115, 152, 180, 197, 238, 254, 269, 282, 293, 306, 346, 362, 386, 387, 414, 431, 442, 465, 509, 536, 546, 571, 604, 626, 673, 754], "q = (1/2, 1/2, 0)": [96, 116, 144, 184, 197, 234, 248, 260, 274, 307, 325, 342, 365, 369, 398, 410, 446, 451, 455, 513, 530, 549, 576, 593, 625, 675, 752]}, "dispersion_cm-1": {"(ζ, 0, 0)": {"ζ = 0": [0, 0, 0, 89, 137, 154, 174, 217, 270, 291, 298, 305, 338, 350, 369, 435, 457, 473, 475, 496, 509, 515, 536, 602, 664, 745, 792], "ζ = 1/2*": [63, 75, 110, 115, 151, 178, 180, 210, 238, 286, 293, 307, 319, 349, 361, 412, 446, 475, 475, 496, 514, 537, 538, 601, 649, 748, 786], "ζ = 1": [69, 110, 123, 133, 138, 172, 182, 238, 260, 263, 277, 301, 333, 349, 357, 404, 416, 459, 477, 495, 514, 535, 567, 587, 634, 751, 783]}, "(0, ζ, 0)": {"ζ = 0": [0, 0, 0, 115, 121, 151, 174, 217, 268, 277, 292, 306, 337, 342, 368, 430, 456, 470, 473, 500, 505, 518, 596, 604, 674, 730, 771], "ζ = 1/2*": [98, 118, 151, 179, 236, 246, 250, 260, 272, 289, 303, 333, 350, 376, 394, 418, 441, 454, 458, 509, 536, 542, 576, 604, 627, 670, 751], "ζ = 1": [69, 110, 123, 133, 138, 172, 182, 238, 260, 263, 277, 301, 333, 349, 357, 404, 416, 459, 477, 495, 514, 535, 567, 587, 634, 751, 783]}, "(0, 0, ζ)": {"ζ = 0": [0, 0, 0, 89, 136, 158, 174, 217, 274, 290, 291, 305, 340, 364, 368, 431, 457, 473, 476, 496, 510, 515, 536, 604, 669, 692, 800], "ζ = 1/4*": [50, 64, 90, 96, 138, 164, 195, 199, 265, 280, 299, 306, 324, 336, 377, 425, 462, 475, 479, 496, 514, 516, 536, 605, 670, 689, 800], "ζ = 1/2": [65, 96, 117, 122, 141, 163, 201, 226, 232, 265, 302, 309, 314, 324, 368, 417, 472, 476, 483, 496, 514, 519, 535, 605, 671, 686, 800]}}, "density_of_states": {"bin_width_cm-1": 40, "percent_of_modes": [0, 1, 7, 5, 7, 5, 7, 8, 7, 7, 7, 6, 8, 6, 6, 3, 2, 2, 2, 3]}, "mean_frequency_cm-1": 377, "mean_frequency_by_element_cm-1": {"Sr": 121, "Mg": 336, "Ti": 349, "N": 479}, "debye_temperature_of_the_mean_frequency_K": 724, "widest_gap_cm-1": 0, "zero_point_energy_meV_per_atom": 70.2, "vibrational_free_energy_meV_per_atom": {"50 K": 70, "100 K": 69, "200 K": 62, "298 K": 47, "600 K": -32, "1000 K": -193}, "vibrational_entropy_J_per_K_mol_atoms": {"50 K": 0.8, "100 K": 3.6, "200 K": 10.8, "298 K": 17.4, "600 K": 32.2, "1000 K": 44.3}, "isochoric_heat_capacity_J_per_K_mol_atoms": {"50 K": 2.1, "100 K": 6.6, "200 K": 14.3, "298 K": 18.6, "600 K": 23.0, "1000 K": 24.2}, "isochoric_specific_heat_at_298_K_J_per_g_K": 0.635, "mean_on_site_force_constant_N_per_m": {"Sr": 91, "Mg": 183, "Ti": 432, "N": 214}, "rms_displacement_along_one_axis_at_298_K_Å": {"Sr": 0.088, "Mg": 0.072, "Ti": 0.06, "N": 0.076}, "rms_displacement_along_one_axis_at_0_K_Å": {"Sr": 0.042, "Mg": 0.049, "Ti": 0.037, "N": 0.056}, "rms_displacement_by_axis_at_298_K_Å": {"Sr": {"a": 0.085, "b": 0.09, "c": 0.081}, "Mg": {"a": 0.073, "b": 0.071, "c": 0.073}, "Ti": {"a": 0.059, "b": 0.058, "c": 0.062}, "N": {"a": 0.077, "b": 0.072, "c": 0.078}}}, "ground_state": {"method": "r²SCAN", "program": "dft", "energy_above_hull_meV_per_atom": 35, "magnetic_order": "none"}, "notes_on_the_results": {"notes": ["The zone's boundary is listed only where a wave doubles the cell. The softest mode there has 95% of its kinetic energy on Sr, and moves the atoms mostly along b. Sr moves furthest.", "The spectrum has no gap wider than 6 cm⁻¹.", "The remaining notes are on the crystal's structure and ground state.", "The crystal lies 35 meV per atom above another structure of this formula, one built by analogy with a form of SrMg₃SiN₄, in space group I4_1/a."]}, "run_times": {"this_property": ["r²SCAN single point, 145 runs: from 13 s (9 atoms, 128 k-points) to 75 s (18 atoms, 64 k-points) on 4 vCPUs, summing to 80 min.", "r²SCAN DFPT permittivity and Born charges with their ground state (9 atoms, 144 k-points, further k-points of its own for the field's response): 12 s on 16 vCPUs (AMD EPYC).", "phonopy, phonon spectrum and thermal properties from given force constants (9 atoms): 3 s on 4 vCPUs (Intel Xeon).", "phonopy, phonon density of states from given force constants (9 atoms): 2 s on 4 vCPUs (Intel Xeon).", "phonopy, phonon dispersion from given force constants (9 atoms): 1 s on 4 vCPUs (Intel Xeon).", "Together these used 5.4 vCPU-hours."]}}